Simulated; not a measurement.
{"formula": "C3H7O8Yb", "space_group": "P-1", "property": "electric field gradients and quadrupole couplings", "method": {"name": "r²SCAN+rVV10", "program": "dft", "known_error": "In our tests on 74 crystals, none a known magnet or with a U, 83 quadrupole couplings lay typically 10% from the measured ones, but small ones can be far off, and in four salts with nearly degenerate d orbitals Fe's Mössbauer splittings were mostly 1.6 to 3 times too large."}, "notes": ["The gradients are for atoms at rest. Vzz is the tensor's principal value of largest size. A coupling is the size of eQVzz/h, for the isotope's tabulated quadrupole moment Q (Stone, IAEA, INDC(NDS)-0833, 2021). A site's number counts its element's sites in the structure's order.", "Spin–orbit coupling is left out, which can move the gradients at and beside Yb. In our tests it moved some heavy elements' by next to nothing, and Bi's in Bi₂Se₃ by over half.", "The gradients are those of the magnetic state, whose order, uneven filling of the orbitals or slight distortion can give a site a gradient or an asymmetry that the structure's symmetry forbids. Where it makes a site's atoms differ, the largest is given. An NQR line leaves out the hyperfine field of that order, which would split it.", "Our tests had no ²H. Where water or a CH₃, NH₃ or NH₄ group turns, a measured coupling is an average, and can be far smaller.", "The remaining notes are on the crystal's structure and ground state.", "r²SCAN binds trivalent Yb too weakly, by about 0.6 eV for each Yb atom beyond its usual error, and divalent YbCl₂ by 0.4, in our tests against measurement. It also puts Yb's filled 4f levels too high, which narrows the gap of a compound of divalent Yb or closes it.", "Beside the open 4f shell of trivalent Ce, Eu or Yb, the gap in r²SCAN+rVV10 usually opens at the 4f levels, and was 4 to 8 times too narrow in our tests on five oxides.", "With spin–orbit coupling a gap in r²SCAN+rVV10 is usually too narrow, so it needn't be nearer the real one than the gap without.", "r²SCAN+rVV10 can choose the wrong magnetic order, or give one to a crystal that really has none."], "caution": "The crystal's structure or ground state is in some doubt; see the notes after the results.", "values": {"sites": {"Yb": {"Vzz_1e21_V_per_m2": null}, "H1": {"Vzz_1e21_V_per_m2": 3.13, "asymmetry": 0.14, "isotope": "2H", "quadrupole_coupling_size_MHz": 0.216, "highest_NQR_line_MHz": 0.17}, "H2": {"Vzz_1e21_V_per_m2": 2.91, "asymmetry": 0.14, "isotope": "2H", "quadrupole_coupling_size_MHz": 0.201, "highest_NQR_line_MHz": 0.158}, "H3": {"Vzz_1e21_V_per_m2": 2.51, "asymmetry": 0.03, "isotope": "2H", "quadrupole_coupling_size_MHz": 0.174, "highest_NQR_line_MHz": 0.132}, "H4": {"Vzz_1e21_V_per_m2": 2.54, "asymmetry": 0.04, "isotope": "2H", "quadrupole_coupling_size_MHz": 0.176, "highest_NQR_line_MHz": 0.134}, "H5": {"Vzz_1e21_V_per_m2": 2.56, "asymmetry": 0.04, "isotope": "2H", "quadrupole_coupling_size_MHz": 0.177, "highest_NQR_line_MHz": 0.135}, "H6": {"Vzz_1e21_V_per_m2": 2.95, "asymmetry": 0.14, "isotope": "2H", "quadrupole_coupling_size_MHz": 0.204, "highest_NQR_line_MHz": 0.16}, "H7": {"Vzz_1e21_V_per_m2": 3.13, "asymmetry": 0.14, "isotope": "2H", "quadrupole_coupling_size_MHz": 0.216, "highest_NQR_line_MHz": 0.17}, "C1": {"Vzz_1e21_V_per_m2": 4.21, "asymmetry": 0.45}, "C2": {"Vzz_1e21_V_per_m2": 4.67, "asymmetry": 0.56}, "C3": {"Vzz_1e21_V_per_m2": 4.53, "asymmetry": 0.53}, "O1": {"Vzz_1e21_V_per_m2": -12.1, "asymmetry": 0.59, "Vzz_axis": "at 86° to its shortest bond (to C)", "isotope": "17O", "quadrupole_coupling_size_MHz": 7.52, "highest_NQR_line_MHz": 2.13}, "O2": {"Vzz_1e21_V_per_m2": -9.92, "asymmetry": 0.73, "Vzz_axis": "at 89° to its shortest bond (to C)", "isotope": "17O", "quadrupole_coupling_size_MHz": 6.14, "highest_NQR_line_MHz": 1.7}, "O3": {"Vzz_1e21_V_per_m2": -10.3, "asymmetry": 0.68, "Vzz_axis": "at 88° to its shortest bond (to C)", "isotope": "17O", "quadrupole_coupling_size_MHz": 6.4, "highest_NQR_line_MHz": 1.78}, "O4": {"Vzz_1e21_V_per_m2": -12.1, "asymmetry": 0.76, "Vzz_axis": "at 87° to the line to its nearest atom, an H", "isotope": "17O", "quadrupole_coupling_size_MHz": 7.51, "highest_NQR_line_MHz": 2.07}, "O5": {"Vzz_1e21_V_per_m2": -12.1, "asymmetry": 0.76, "Vzz_axis": "at 87° to the line to its nearest atom, an H", "isotope": "17O", "quadrupole_coupling_size_MHz": 7.51, "highest_NQR_line_MHz": 2.07}, "O6": {"Vzz_1e21_V_per_m2": -12.3, "asymmetry": 0.56, "Vzz_axis": "at 86° to its shortest bond (to C)", "isotope": "17O", "quadrupole_coupling_size_MHz": 7.6, "highest_NQR_line_MHz": 2.16}, "O7": {"Vzz_1e21_V_per_m2": -10.3, "asymmetry": 0.74, "Vzz_axis": "at 88° to its shortest bond (to C)", "isotope": "17O", "quadrupole_coupling_size_MHz": 6.35, "highest_NQR_line_MHz": 1.76}, "O8": {"Vzz_1e21_V_per_m2": -10.2, "asymmetry": 0.7, "Vzz_axis": "at 89° to its shortest bond (to C)", "isotope": "17O", "quadrupole_coupling_size_MHz": 6.3, "highest_NQR_line_MHz": 1.75}}}, "structure": {"cell": {"a": 6.468, "b": 6.404, "c": 9.266, "alpha": 72.61, "beta": 87.35, "gamma": 81.76}, "sites": [["Yb", "2i", 0.2453, 0.2473, 0.25], ["H", "2i", 0.0934, 0.7002, 0.0748], ["H", "2i", 0.0975, 0.203, 0.5521], ["H", "2i", 0.236, 0.8687, 0.7892], ["H", "2i", 0.3012, 0.6179, 0.4358], ["H", "2i", 0.3043, 0.2176, 0.8398], ["H", "2i", 0.3432, 0.6755, 0.0757], ["H", "2i", 0.3438, 0.208, 0.5619], ["C", "2i", 0.2582, 0.7279, 0.7419], ["C", "2i", 0.2834, 0.7951, 0.3765], ["C", "2i", 0.2941, 0.214, 0.9589], ["O", "2i", 0.0997, 0.6415, 0.7299], ["O", "2i", 0.1043, 0.9067, 0.3584], ["O", "2i", 0.1232, 0.1901, 0.0301], ["O", "2i", 0.2197, 0.612, 0.1289], ["O", "2i", 0.2233, 0.2501, 0.4927], ["O", "2i", 0.4395, 0.6642, 0.7038], ["O", "2i", 0.4428, 0.89, 0.3282], ["O", "2i", 0.4523, 0.2367, 0.0242]], "relaxed_in": "r²SCAN+rVV10", "starting_structure": "a calculated one from the Materials Project"}, "ground_state": {"method": "r²SCAN+rVV10", "program": "dft", "energy_above_hull_meV_per_atom": 82, "magnetic_order": "ferromagnetic", "kind_of_order_is_decided_in_this_method": false}, "notes_on_the_results": {"notes": ["In 10²¹ V/m², Vzz comes out as −4.0 (asymmetry 0.14) at Yb. That isn't given as a value, since the f shell may be partly filled, and this calculation can't be relied on for which of its orbitals are filled.", "By Löwdin's projections, O1's p orbital along the axis of Vzz holds 1.80 electrons, and the two across it 1.51 each on average; O4's p orbital along the axis of Vzz holds 1.90 electrons, and the two across it 1.58 each on average; O6's p orbital along the axis of Vzz holds 1.81 electrons, and the two across it 1.51 each on average. These counts move charge from anions to cations, so they compare only between sites with like neighbours, and to about 0.03 electron. In our tests such counts followed large changes of a gradient, but not always those of about 10%.", "The remaining notes are on the crystal's structure and ground state.", "The magnetic order is undecided, since the lowest states are too close to rank with confidence."]}, "run_times": {"this_property": ["r²SCAN+rVV10 single point with electric field gradients (38 atoms, 144 k-points, spin-polarised): 2.8 min on 16 vCPUs (AMD EPYC).", "r²SCAN+rVV10 single point (38 atoms, 144 k-points, spin-polarised): 2.2 min on 16 vCPUs (AMD EPYC).", "Together these used 80 vCPU-minutes."]}}